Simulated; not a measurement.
{"property": "formation energy and charge levels of a defect in a 2D semiconductor or insulator", "host": "monolayer WS₂ (2H) under 2% biaxial compression", "formula": "WS2", "defect": "an adatom of Sb", "symbol": "Sb_ad", "series": ["Adatoms on monolayer WS₂ under 2% biaxial compression, with what is put in changing", "Sb_ad in monolayer WS₂, with the biaxial strain changing"], "method": "Plane-wave PAW DFT in our DFT code, on a free-standing monolayer that repeats only in its plane, with no symmetry and no vibrations. r²SCAN+rVV10 made 106 rough relaxations in a cell of 48 sites at one k-point, from different sites, remade bonds, random moves and net spins, and from the lowest neutral shapes among 120 relaxations in a learned potential. The search had no starts from the learned potential PET-MAD. In 3,051 other cases its starts gave a neutral form over 0.1 eV (4% of a typical gap) below the other first starts' in 1.0%, and such a form of another defect in 2.4%. That test covered only neutral states. r²SCAN+rVV10 relaxed the lowest few at each charge in the main cell of 108 sites at Γ, and HSE06, which has no dispersion here, relaxed the lowest few of those, and each charge's shape at the next. r²SCAN+rVV10 also tried HSE06's lowest. rev-vdW-DF2 relaxed only r²SCAN+rVV10's lowest, or failing that HSE06's. Each of these three functionals has its own lattice, which is strained and held. Forces were brought under 0.025 eV/Å. The charges from −2 to +2 were tried. The screened hybrid is a single point on HSE06's structure. It is r²SCAN with a share of exact exchange that follows the sheet's calculated screening, from 7% at short range to 100% at long range. Spin–orbit coupling is only in the values that name it, which are single points with any moment along the normal. Each listed charge's lowest state in the main cell was tested by our DFT code's search for lower electronic states. A charged cell is corrected to a lone defect by our own form of the dielectric-slab correction (after Komsa and others, Phys. Rev. X 4, 031044), with r²SCAN+rVV10's static polarisabilities and the far atoms' potentials.", "lab_check_and_known_error": "This kind missed its lab check for levels, sites and ionisation energies, and passed it for the type of doping. The levels were measured by tunnelling in Mo and W dichalcogenides on substrates, while these sheets are free, and are themselves uncertain by 0.1 to 0.35 eV. With spin–orbit shifts added, HSE06's one-electron levels missed 21 measured depths by 0.30 eV on average (14% of the gap, against a mark of 10%), mostly by being shallower, and ordered 87% of clearly different pairs rightly. Its charge transition levels missed 12 by 0.29 eV (15%), the screened hybrid's by 0.27 (14%), and both ordered only 55% rightly. HSE06 had the measured type of doping in 24 of 26 cases, and the site, shape or spin in 10 of 14, some of them measured on thicker crystals, and two hosts' ionisation energies missed by 3% on average. Before doubtful measurements were set aside those were 25 of 29, 10 of 15 and, for three hosts, 6%. No formation energy was checked against a measurement. In r²SCAN+rVV10, and mostly in Mo and W dichalcogenides, a cell about twice as large moved formation energies and levels by 0.02 eV on average (under 1% of the mean energy or gap), though a shallow carrier's can move by 0.2. In that functional VASP repeated 49 formation energies to 0.02 eV on average (0.7% of their mean size), and 99 levels to under 0.01 eV (0.3% of the gap). In 59 cases from across this kind, a search with three times the starts found an HSE06 state that was over 0.1 eV lower (4% of a typical gap) at 10 of 195 charges, by up to 0.85 eV, though at none in a Mo or W dichalcogenide.", "definitions": "A defect counts as named while its guests stay near their sites and no other atom leaves its own by most of a bond. Other defects of the same atoms, such as swaps, weren't searched in full. Charge transition levels are thermodynamic, between the lowest shapes and spins found at each charge, and include the weakly screened energy of charging a sheet in vacuum. Of the band gaps, only the screened hybrid's and G₀W₀'s have that energy too, so a level just beyond another method's edge (a negative depth) can be inside a free sheet's gap. The screened hybrid's depths can be a few tenths of an eV too large, as its gap is mostly wider than G₀W₀'s and lacks spin–orbit coupling. A substrate or a dielectric would narrow the gap, and make donors and acceptors shallower. A carrier spreads over the cell if its mean weight on the outer half of the atoms is over 60% of that on all. A charge that is only such a carrier isn't counted, and a method that doesn't hold a charge has no value for its levels. A defect that is positive at mid-gap acts as a donor, and one that is negative as an acceptor, while a neutral one may still be a deep trap. There two charges are given where a level lies within 0.1 eV, and a neutral defect's spread carrier counts as given up. The screening length is 2π times the in-plane polarisability. One-electron levels are Kohn–Sham eigenvalues above that method's valence band, aligned by the far atoms with no charge correction. They're among the ten bands on either side of the last filled one, less those that spread over the cell. Without spin or spin–orbit coupling each holds two electrons. HSE06's solid reservoirs have r²SCAN+rVV10's cells, which are scaled to its own minimum unless they hold layers, chains or molecules. In a limit that is rich in one of the host's elements, the monolayer sets the other's, and no further compound is considered. A method in which the monolayer is unstable against its elements has no such limits. Heights count from the bent sheet, and nearest atoms are in Å from the defect's middle, with z along the normal. Moments are Hirshfeld's. A small v is a vacancy.", "notes": ["Sb_ad(0) is counted, in r²SCAN+rVV10 and the runs that start from it, with another shape. There: One Sb lies 3.16 Å beyond the sheet's outer plane of atoms, in a hollow, with 3 S at 3.64 Å. No covalent bond's length joins the Sb to the sheet.", "At the charge +2, HSE06 didn't hold a further hole at the defect.", "At the charge -2, r²SCAN+rVV10 didn't hold a further electron at the defect."], "host_values": {"lattice_constants_Å": {"HSE06": [3.096], "r²SCAN+rVV10": [3.107], "rev-vdW-DF2": [3.11]}, "bonds_in_HSE06_Å": {"W–S": [2.39]}, "band_gap_eV": {"HSE06": 2.55, "screened hybrid": 3.12, "r²SCAN+rVV10": 2.11, "rev-vdW-DF2": 1.87, "r²SCAN+rVV10 with spin–orbit coupling": 1.76}, "valence_band_from_the_vacuum_eV": {"HSE06": -6.03, "screened hybrid": -6.36, "r²SCAN+rVV10": -5.87, "rev-vdW-DF2": -5.84, "r²SCAN+rVV10 with spin–orbit coupling": -5.65}, "static_screening_length_in_r²SCAN+rVV10_Å": 36.9, "formation_energy_eV_per_formula_unit": {"HSE06": -2.7, "r²SCAN+rVV10": -2.5, "rev-vdW-DF2": -2.45}}, "formation_energy_when_neutral_eV": {"caution": "Some of these results are doubtful; see the notes after them.", "from solid Sb (R-3m)": {"HSE06": 2.47, "r²SCAN+rVV10": 2.56, "rev-vdW-DF2": 2.63}, "notes_on_the_results": {"caution": ["At the charge 0, r²SCAN+rVV10 has another shape or spin than HSE06, and rev-vdW-DF2 starts from that."]}}, "energy_released_as_the_free_neutral_atom_joins_the_sheet_eV": {"HSE06": 0.03, "r²SCAN+rVV10": 0.24, "rev-vdW-DF2": 0.29}, "charge_with_the_Fermi_level_at_mid_gap": {"HSE06": "0", "screened hybrid": "0", "r²SCAN+rVV10": "0", "rev-vdW-DF2": "0"}, "charges_stable_within_the_gap": {"HSE06": [1, 0], "screened hybrid": [1, 0, -1]}, "charge_transition_levels": [{"transition": "(+1/0)", "caution": "Some of these results are doubtful; see the notes after them.", "from_the_vacuum_eV": {"HSE06": -5.59, "screened hybrid": -5.56, "r²SCAN+rVV10": -5.49, "rev-vdW-DF2": -5.5, "r²SCAN+rVV10 with spin–orbit coupling": -5.52}, "above_the_valence_band_eV": {"HSE06": 0.44, "screened hybrid": 0.79, "r²SCAN+rVV10": 0.38, "rev-vdW-DF2": 0.34, "r²SCAN+rVV10 with spin–orbit coupling": 0.13}, "below_the_conduction_band_eV": {"HSE06": 2.11, "screened hybrid": 2.33, "r²SCAN+rVV10": 1.73, "rev-vdW-DF2": 1.53, "r²SCAN+rVV10 with spin–orbit coupling": 1.63}, "notes_on_the_results": {"caution": ["At the charge 0, r²SCAN+rVV10 has another shape or spin than HSE06, and rev-vdW-DF2 starts from that."]}}, {"transition": "(0/-1)", "caution": "Some of these results are doubtful; see the notes after them.", "from_the_vacuum_eV": {"HSE06": -3.41, "screened hybrid": -3.56, "r²SCAN+rVV10": -3.75, "rev-vdW-DF2": -4.19, "r²SCAN+rVV10 with spin–orbit coupling": -3.8}, "above_the_valence_band_eV": {"HSE06": 2.63, "screened hybrid": 2.8, "r²SCAN+rVV10": 2.11, "rev-vdW-DF2": 1.65, "r²SCAN+rVV10 with spin–orbit coupling": 1.85}, "below_the_conduction_band_eV": {"HSE06": -0.07, "screened hybrid": 0.32, "r²SCAN+rVV10": 0.0, "rev-vdW-DF2": 0.22, "r²SCAN+rVV10 with spin–orbit coupling": -0.09}, "notes_on_the_results": {"caution": ["At the charge 0, r²SCAN+rVV10 has another shape or spin than HSE06, and rev-vdW-DF2 starts from that."]}}], "agreement_of_the_methods": "HSE06, r²SCAN+rVV10 and rev-vdW-DF2 agree on the sign of the formation energy from the elements, and span 0.16 eV, or 6% of the largest. HSE06, screened hybrid, r²SCAN+rVV10 and rev-vdW-DF2 agree on its charge at mid-gap. From the vacuum, the 4 functionals' (+1/0) levels span 0.10 eV, or 4% of HSE06's gap. From the vacuum, the 4 functionals' (0/-1) levels span 0.78 eV, or 31% of HSE06's gap.", "states": [{"charge": 1, "method": "HSE06", "net_spin_μB": 2, "structure": "One Sb lies 2.45 Å beyond the sheet's outer plane of atoms, in line with a site of S along the normal, with 1 S at 2.49 Å.", "largest_moments_μB": ["Sb 1.74"], "Bader_charges_e": ["Sb +0.66"], "one_electron_levels_in_the_gap_eV": {"HSE06": ["1.72: up, empty, 41% on Sb, 34% on S, 24% on W", "1.22 (×2): down, empty, 71% on Sb, 18% on S, 11% on W", "2.06: down, empty, 39% on S, 31% on W, 30% on Sb"], "r²SCAN+rVV10 with spin–orbit coupling": ["0.46: empty", "0.83: empty", "1.21: empty", "1.46: empty"]}, "charge_correction_eV": 1.0, "nearest_atoms": ["Sb 0.00 0.00 4.04", "S 0.00 0.00 1.55", "S -1.56 -2.69 1.59", "S -3.11 0.00 1.59", "S 1.56 -2.69 1.60", "S -1.55 2.70 1.60", "S 1.56 2.70 1.60", "S 3.12 0.00 1.60"]}, {"charge": 0, "method": "HSE06", "net_spin_μB": 3, "structure": "One Sb lies 3.70 Å beyond the sheet's outer plane of atoms, in a hollow, with 3 S at 4.12 Å. No covalent bond's length joins the Sb to the sheet.", "largest_moments_μB": ["Sb 2.88"], "Bader_charges_e": ["Sb +0.03"], "one_electron_levels_in_the_gap_eV": {"HSE06": ["0.06: up, filled, 68% on Sb, 18% on W, 14% on S"], "r²SCAN+rVV10 with spin–orbit coupling": ["0.02: filled", "0.11: filled"]}, "nearest_atoms": ["Sb 0.00 0.00 5.29", "S 0.00 -1.77 1.58", "S -1.55 0.91 1.58", "S 1.55 0.91 1.58", "S -3.10 -1.77 1.58", "S 3.10 -1.77 1.58", "S 0.00 3.59 1.58"], "next_states_found": [{"higher_by_eV": {"HSE06": 0.31}, "net_spin_μB": 1, "structure": "One Sb lies 2.42 Å beyond the sheet's outer plane of atoms, in line with a site of S along the normal, with 1 S at 2.43 Å."}]}, {"charge": -1, "method": "HSE06", "net_spin_μB": 0, "structure": "One Sb lies 2.37 Å beyond the sheet's outer plane of atoms, in line with a site of S along the normal, with 1 S at 2.34 Å.", "Bader_charges_e": ["Sb -0.03"], "one_electron_levels_in_the_gap_eV": {"HSE06": ["1.58 (×2): filled, 60% on Sb, 23% on S, 17% on W"], "r²SCAN+rVV10 with spin–orbit coupling": ["1.02 (×2): filled", "1.26 (×2): filled"]}, "charge_correction_eV": 0.94, "nearest_atoms": ["Sb 0.00 0.00 3.94", "S 0.00 0.00 1.59", "S -3.07 0.01 1.58", "S -1.53 -2.67 1.58", "S -1.54 2.66 1.58", "S 1.55 2.66 1.58", "S 1.53 -2.67 1.58", "S 3.08 0.01 1.58"], "next_states_found": [{"higher_by_eV": {"HSE06": 0.17}, "net_spin_μB": 2, "structure": "One Sb lies 2.95 Å beyond the sheet's outer plane of atoms, in a hollow, with 3 S at 3.42 Å. No covalent bond's length joins the Sb to the sheet."}]}], "lowest_neutral_shapes_of_the_search": [{"method": "r²SCAN+rVV10, roughly, in the small cell", "above_the_lowest_eV": 0.0, "net_spin_μB": 3, "structure": "One Sb lies 3.16 Å beyond the sheet's outer plane of atoms, in a hollow, with 3 S at 3.62 (×2) and 3.64 Å. No covalent bond's length joins the Sb to the sheet."}, {"method": "r²SCAN+rVV10, roughly, in the small cell", "above_the_lowest_eV": 0.13, "net_spin_μB": 1, "structure": "One Sb lies 2.41 Å beyond the sheet's outer plane of atoms, in line with a site of S along the normal, with 1 S at 2.42 Å."}, {"method": "r²SCAN+rVV10, roughly, in the small cell", "above_the_lowest_eV": 0.44, "net_spin_μB": 1, "structure": "One Sb lies 2.86 Å beyond the sheet's outer plane of atoms, in a hollow, with 3 S at 3.34, 3.37 and 3.40 Å. No covalent bond's length joins the Sb to the sheet."}], "run_times": ["r²SCAN+rVV10 single point in our DFT code (48 atoms): 15 s on 4 vCPUs (AMD EPYC).", "r²SCAN+rVV10 rough relaxations of the search, up to eight in turn, in our DFT code, 20 runs (49 atoms): 67 to 4,993 s each on 4 vCPUs (AMD EPYC 9755).", "relaxations with a learned potential, and not DFT (49 atoms): 8 s on one shared H100.", "r²SCAN+rVV10 single point in our DFT code, 5 runs (108 to 109 atoms): 35 to 107 s each on 16 vCPUs (AMD EPYC 9755, Intel Xeon, Intel Xeon 6975P-C).", "r²SCAN+rVV10 relaxation in our DFT code, 10 runs (109 atoms): 68 to 343 s each on 16 vCPUs (AMD EPYC 9755, Intel Xeon 6975P-C).", "HSE06 single point in our DFT code (108 atoms): 9 s on one H200.", "HSE06 relaxation in our DFT code, 9 runs (109 atoms): 12 to 35 s each on one H100.", "HSE06 search for a lower electronic state in our DFT code, 3 runs (109 atoms): 27 to 44 s each on one H100.", "r²SCAN+rVV10 search for a lower electronic state in our DFT code, 3 runs (109 atoms): 203 to 411 s each on 16 vCPUs (AMD EPYC 9755).", "screened hybrid single point in our DFT code (108 atoms): 482 s on 16 vCPUs (AMD EPYC).", "screened hybrid single point with a search for a lower electronic state in our DFT code, 3 runs (109 atoms): 34 to 69 s each on one H100.", "rev-vdW-DF2 single point in our DFT code (108 atoms): 51 s on 16 vCPUs (AMD EPYC 9755).", "rev-vdW-DF2 relaxation with a search for a lower electronic state in our DFT code, 3 runs (109 atoms): 90 to 212 s each on 16 vCPUs (AMD EPYC 9755, Intel Xeon 6975P-C).", "r²SCAN+rVV10 spin–orbit single point in our DFT code (108 atoms): 10 s on one H100.", "r²SCAN+rVV10 spin–orbit single point with a search for a lower electronic state in our DFT code, 3 runs (109 atoms): 16 to 28 s each on one H100."]}